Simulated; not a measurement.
{"formula": "Sr3Rh4As4", "space_group": "I-43m", "property": "electric field gradients and quadrupole couplings", "method": {"name": "r²SCAN", "program": "dft", "known_error": "In our tests on 74 crystals, 83 quadrupole couplings of various elements lay typically 10% from the measured ones, and within 25% four times in five, though small ones can be far off."}, "notes": ["The gradients are for atoms at rest. Vzz is the tensor's principal value of largest size. A coupling is the size of eQVzz/h, for the isotope's tabulated quadrupole moment Q (Stone, IAEA, INDC(NDS)-0833, 2021)."], "caution": "Some of these results are doubtful; see the notes after them.", "structure": {"cell": {"a": 7.72}, "sites": [["Sr", "6b", 0, 0.5, 0.5], ["Rh", "8c", 0.142, 0.142, 0.142], ["As", "8c", 0.3193, 0.3193, 0.3193]], "relaxed_in": "r²SCAN", "starting_structure": "a calculated one from the Alexandria database"}, "values": {"sites": {"Sr": {"Vzz_1e21_V_per_m2": -14.2, "asymmetry": 0.0, "isotope": "87Sr", "quadrupole_coupling_size_MHz": 105, "highest_NQR_line_MHz": 17.5}, "Rh": {"Vzz_1e21_V_per_m2": 1.23, "asymmetry": 0.0}, "As": {"Vzz_1e21_V_per_m2": -8.22, "asymmetry": 0.0, "Vzz_axis": "along ⟨111⟩ (towards a neighbouring Rh)", "isotope": "75As", "quadrupole_coupling_size_MHz": 61.8, "highest_NQR_line_MHz": 30.9}}}, "ground_state": {"method": "r²SCAN", "program": "dft", "energy_above_hull_meV_per_atom": 80, "magnetic_order": "none"}, "notes_on_the_results": {"notes": ["Among the atoms of As, Vzz lies along 4 different directions.", "By Löwdin's projections, As's p orbital along the axis of Vzz holds 1.23 electrons, and the two across it 1.18 each on average. These counts move charge from anions to cations, so they compare only between sites with like neighbours, and to about 0.03 electron. In our tests an imbalance of under 0.2 electron followed the gradient poorly.", "At Sr and Rh, a coarser mesh of k-points may change the gradient by up to a quarter, or by 0.04 × 10²¹ V/m² where it is small."]}, "run_times": {"this_property": ["r²SCAN single point with electric field gradients, 2 runs (11 atoms): 25 s (8×8×8 k-mesh) and 39 s (10×10×10 k-mesh) on 4 vCPUs (Intel Xeon).", "r²SCAN single point (11 atoms, 8×8×8 k-mesh): 42 s on 4 vCPUs (Intel Xeon).", "Together these used 7.1 vCPU-minutes."]}}